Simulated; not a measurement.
{"formula": "Na2Pb3USe6", "space_group": "C2/m", "property": "band gap", "method": {"name": "HSE06, without phonons or spin–orbit coupling", "program": "dft", "known_error": "We have no test on such magnets, and in our tests on four magnetic dioxides of actinides HSE06 missed the measured gap by 0.3 eV on average."}, "notes": ["Whether the gap is direct is judged in the zone of the magnetic cell, which is twice as large as the crystal's primitive cell and folds its bands.", "Spin–orbit coupling, which is left out, splits a partly filled f shell, and may change this gap markedly.", "The remaining notes are on the crystal's structure and ground state.", "A partly filled 5f shell has several states in r²SCAN, and a calculation can end in one that is up to 0.1 eV per atom above the lowest, with another gap and another ranking of the magnetic orders.", "The ground state's moments on uranium are the spins alone, without the orbital moments that spin–orbit coupling brings. The real moments on uranium, and their order, may be quite different, or they may vanish.", "r²SCAN puts the filled 5f levels of uranium too high and the empty ones too low, so the real gap may be much wider than r²SCAN's.", "r²SCAN+rVV10 can choose the wrong magnetic order, or give one to a crystal that really has none."], "caution": "The crystal's structure or ground state is in some doubt; see the notes after the results.", "structure": {"cell": {"a": 7.366, "b": 12.681, "c": 7.465, "beta": 108.91}, "sites": [["Na", "4g", 0, 0.1667, 0], ["Pb", "2c", 0, 0, 0.5], ["Pb", "4h", 0, 0.3346, 0.5], ["U", "2b", 0, 0.5, 0], ["Se", "4i", 0.2646, 0, 0.2465], ["Se", "8j", 0.235, 0.3429, 0.2315]], "relaxed_in": "r²SCAN+rVV10", "starting_structure": "a calculated one from the Alexandria database"}, "values": {"band_gap_eV": 1.95, "gap_type": "indirect", "least_direct_gap_eV": 2.14, "band_gap_with_spin_orbit_eV": null}, "ground_state": {"method": "r²SCAN+rVV10", "program": "dft", "energy_above_hull_meV_per_atom": 13, "band_gap_eV": 0.88, "band_gap_with_spin_orbit_eV": 0.73, "magnetic_order": "antiferromagnetic", "kind_of_order_is_decided_in_this_method": false}, "notes_on_the_results": {"notes": ["HSE06 with spin–orbit coupling isn't set up here for magnets. The change that the coupling makes in r²SCAN+rVV10 would leave a gap of 1.81 eV, but what it does to this partly filled shell there needn't hold in HSE06.", "The remaining notes are on the crystal's structure and ground state.", "The magnetic order is undecided, since the lowest states are too close to rank with confidence. The spins lie 7.3 Å or more apart and hardly couple, so they would be paramagnetic at all but the lowest temperatures.", "The gap depends on the order: in r²SCAN+rVV10 and on the same k-points, another state, with a net moment of 2.0 μB per formula unit, has a gap that is 0.24 eV narrower.", "The ground state's band edges weren't searched for again with spin–orbit coupling, so its gap with that may be too wide."]}, "run_times": {"this_property": ["HSE06 single point with band energies, 2 runs (24 atoms, 12 k-points, bands at 5 k-points, spin-polarised): 27 to 74 min each on 32 vCPUs (Intel Xeon).", "PBEsol+U single point, 2 runs (24 atoms, 4 k-points, spin-polarised): 32 s to 14 min each on 4 vCPUs (Intel Xeon).", "PBEsol+U search for the lowest filling of the orbitals (24 atoms, 4 k-points, spin-polarised, light settings): 19 min on 4 vCPUs (Intel Xeon).", "Together these used 56 vCPU-hours."]}}